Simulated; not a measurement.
{"subject": "A step of wet etching: the Ge–Ge bond of GeH(SiH₃)₂–GeH₃, attacked in water by HF₂⁻, with 3 further water molecules", "context": "The cluster is a free molecule that stands for one site of SiGe, with no lattice to hold it. The etchant is met in buffered and dilute HF. Clusters and etchants are crossed systematically, so this needn't be a workable etch, and one step's rate isn't a film's etch rate.", "cluster_smiles": "[SiH3][GeH:1]([SiH3])[GeH3:2]", "etchant_smiles": "[F-:3].F", "numbered_atoms": "1 is the centre, 2 leaves it, and 3 or an atom like it attacks. Protons on N, O, S and halogens are free to move, so the names are of the starting forms.", "total_charge": -1, "method": {"search": "A learned potential (OrbMol-v2), with a correction for the solvent that we fitted to DFT, searched at random for the complexes, intermediates and saddles, with protons passing directly or by way of the other molecules. It kept only paths on which the named etchant breaks the named bond, though a water may bind the centre too, and which leave the cluster's other bonds whole. So an attack by another of the molecules, on another bond or on a capping group may be faster. Most of that search ran on a quicker network that we taught to copy the potential, which then refined the lowest. All structures are closed shells, so no path by way of radicals, or of the solid's own electrons and holes, was searched.", "structures_and_vibrations": "B3LYP-D4 in PySCF, in a C-PCM continuum of water with SMD's radii (but at least 2 Å for metals), then converged the lowest candidates, followed each saddle downhill to both its ends by relaxations in short steps, and gave the vibrations, by differences of its forces. Its basis is def2-SVP on H to F, and def2-TZVP on heavier atoms without the main groups' f functions, with diffuse functions on N, chalcogens and halogens. Every structure, vibration and energy here is from DFT or beyond. ", "energies": "Final energies are single points by PySCF, in the def2-TZVPD basis with density fitting, in SMD's continuum of water at 25 °C, with SMD18's radii for Br and I and at least 2 Å for each metal. Elements past Kr have def2's scalar-relativistic core potentials, and there is no other relativity, no spin–orbit coupling and no counterpoise correction. The second continuum is C-PCM, with 1.2 times the van der Waals radii (1.32 Å for H, and at least 2.4 Å for metals) and no surface tensions. The values in a vacuum are on the same structures. There most ions with two or more negative charges don't bind their last electrons, which only the basis holds in. CCSD(T) is a composite estimate of its basis limit in a vacuum, with ωB97M-V's solvation energy added: Hartree–Fock in quadruple zeta, MP2's correlation extrapolated from triple and quadruple zeta (both by PySCF), and Psi4's DLPNO-CCSD(T) less its local MP2 in triple zeta, with its normal cut-offs, but for a tight one on pairs and looser ones on triples. The bases are jun-cc-pV(n+d)Z for H, B to F and Al to Cl, cc-pwCVnZ for the d block, and aug-cc-pwCVnZ less its highest diffuse shell for the heavier p block, with core potentials from Cu on. The d block's outer cores and the heavier p block's d shells are correlated, and other cores are frozen. On 14 small reactions of ours, the local approximation was 0.014 eV (0.6% of their mean size) from canonical CCSD(T) on average, and at most 0.04 eV (3%), and bound every complex a little too weakly.", "charges_and_bond_orders": "Charges, Wiberg's bond orders (both in intrinsic atomic orbitals) and frontier levels are ωB97M-V's in SMD. Atoms are numbered by their lines in that point's own structure, and angles are in degrees.", "free_energies": "A free energy adds to each method's energy the zero-point and thermal terms of a rigid rotor and harmonic oscillator, with Grimme's free-rotor entropy for soft modes, at 1 mol/L. Each state is the lowest arrangement that was found for it, with no symmetry number or entropy of conformers, so values are for one bond. Changes of conformer and of hydrogen bonds, the moves of protons away from an intermediate's centre or within the reactants' and products' complexes, and a metal's uptake of water are all taken to be fast.", "barriers_and_rates": "The barrier is the largest rise in free energy along the path, from the separate reactants, their complex, or any intermediate that is reached before that rise's top. B3LYP-D4, with estimated thermal terms, judges which minima off the path are so reached. But where such a minimum seemed deep enough to raise the barrier, and its way in lay within about 30 kJ/mol of that top, ωB97M-V at 25 °C settles it for all methods. Every method's barrier is along the path that is lowest by ωB97M-V, which needn't be its own lowest. Rates are Eyring's, with no tunnelling or recrossing. The continuum is that of pure water at 25 °C at every temperature, which is a rough stand-in for a hot or concentrated bath, and its own entropy is counted in the energy. Bringing molecules together costs a gas's entropy here, so a barrier from the separate reactants probably grows too fast with temperature, by roughly 15 kJ/mol in 100 K, and these rates give no reliable activation energy."}, "known_errors": "These calculations missed their check against measurements, in every method. On 31 measured rates of molecules in water, ωB97M-V's barriers are 13 kJ/mol (17%) off on average, which is over a hundredfold in rate. It orders 49 of 53 clearly different pairs of molecules' rates rightly, but its differences are about as far off as the measured ones are large. Against 19 etch rates of Si, Ge and their compounds, each taken as one site's barrier, it's 27 kJ/mol (30%) off, and orders only 16 of 21 clear pairs rightly, so it doesn't predict selectivities. Its 22 activation energies are 30 kJ/mol (51%) too low on average. No molecule tested an oxidation, fluoride's attack on Si, or any bond of Si or Ge but Si–O, and nothing tested HfO₂, ZrO₂, a low-k film or any III–V compound but AlN. For bonds of Ge, ωB97M-V rightly makes SiGe slower than Si in TMAH, but with a barrier 40 kJ/mol (46%) too high. That of Ge in H₂O₂ is 57 (83%) too high, which wrongly makes it slower than Si there, though it really etches far faster. In our own tests, three new searches in place of the one, with an earlier and less thorough way of following them up, moved 102 barriers by 4 kJ/mol (6%) on average, 13 of them by over 10, and by at most 26. Converging and vibrating the structures again in a triple-zeta basis on every atom moved 21 smaller cases' barriers by 1.2 kJ/mol (1.4%) on average, and by at most 4. The forces leave out the grid's response. Adding it, on a finer grid, moved 34 structures' free energies by 0.3 kJ/mol on average (0.4% of a typical barrier), and by at most 3.", "separate_reactants": {"about": "The zero of every level is the cluster alone at 1 mol/L, and the etchant together with its waters at 1 mol/L, each in the continuum. The etchant's waters are arranged as in a further search, for forms with fewer hydrogen bonds, whose softer vibrations lower the free energy. ", "cluster": {"centre": "Ge2", "centre's_charge": -0.08, "centre's_neighbours": [{"atoms": "Ge2–Ge4", "group": "GeH₃, which leaves", "length_ang": 2.44, "bond_order": 0.99, "charge": 0.29}, {"atoms": "Ge2–Si1", "group": "SiH₃", "length_ang": 2.39, "bond_order": 0.99, "charge": 0.45, "angle_from_the_leaving_atom": 110}, {"atoms": "Ge2–Si3", "group": "SiH₃", "length_ang": 2.39, "bond_order": 0.99, "charge": 0.45, "angle_from_the_leaving_atom": 110}, {"atoms": "Ge2–H8", "group": "H", "length_ang": 1.547, "bond_order": 0.96, "charge": -0.06, "angle_from_the_leaving_atom": 109}], "highest_filled_eV": -9.432, "lowest_empty_eV": 1.057}, "etchant_with_its_waters": {"molecules": "HF₂⁻ + 3 H₂O", "highest_filled_eV": -11.33, "imaginary_modes_counted_as_real_per_cm": ["52i"]}}, "mechanism": "direct: no adduct of the new group was found to lie on the path", "lowest_path_found": [{"point": "the reactants' complex", "molecules": "Ge₂Si₂H₁₀ + HF₂⁻ + 3 H₂O", "free_energy_at_25_C_kJ_per_mol": {"ωB97M-V": 38.0, "PBE0-D3(BJ)": 36.1, "r²SCAN-D4": 34.3, "LC-ωPBE-D3(BJ)": 38.3, "ωB97M-V in C-PCM": 44.9}, "energy_without_thermal_terms_by_ωB97M-V_kJ_per_mol": -28.6, "centre": "Ge2", "centre's_charge": -0.08, "centre's_neighbours": [{"atoms": "Ge2–Ge4", "group": "GeH₃, which leaves", "length_ang": 2.441, "bond_order": 0.99, "charge": 0.28}, {"atoms": "Ge2–Si1", "group": "SiH₃", "length_ang": 2.39, "bond_order": 0.99, "charge": 0.45, "angle_from_the_leaving_atom": 110}, {"atoms": "Ge2–Si3", "group": "SiH₃", "length_ang": 2.389, "bond_order": 0.99, "charge": 0.44, "angle_from_the_leaving_atom": 110}, {"atoms": "Ge2–H13", "group": "H", "length_ang": 1.541, "bond_order": 0.96, "charge": -0.06, "angle_from_the_leaving_atom": 109}]}, {"point": "saddle 1", "what": "Between the two ends of its descents, Ge2–F5 forms and Ge2–Ge4 breaks.", "unstable_mode_per_cm": "49i", "that_mode_mostly_changes": ["Ge2–Ge4"], "free_energy_at_25_C_kJ_per_mol": {"ωB97M-V": 171.3, "PBE0-D3(BJ)": 179.5, "r²SCAN-D4": 175.5, "LC-ωPBE-D3(BJ)": 193.1, "ωB97M-V in C-PCM": 167.7}, "energy_without_thermal_terms_by_ωB97M-V_kJ_per_mol": 118.1, "centre": "Ge2", "centre's_charge": 0.51, "centre's_neighbours": [{"atoms": "Ge2–Ge4", "group": "GeH₃, which leaves", "length_ang": 3.794, "bond_order": 0.05, "charge": -0.39}, {"atoms": "Ge2–Si1", "group": "SiH₃", "length_ang": 2.398, "bond_order": 0.97, "charge": 0.44, "angle_from_the_leaving_atom": 74}, {"atoms": "Ge2–Si3", "group": "SiH₃", "length_ang": 2.404, "bond_order": 0.97, "charge": 0.45, "angle_from_the_leaving_atom": 112}, {"atoms": "Ge2–F5", "group": "F", "length_ang": 1.863, "bond_order": 0.53, "charge": -0.59, "hydrogen_bonds_accepted": 1, "angle_from_the_leaving_atom": 144}, {"atoms": "Ge2–H13", "group": "H", "length_ang": 1.54, "bond_order": 0.94, "charge": -0.07, "angle_from_the_leaving_atom": 56}], "other_imaginary_modes_counted_as_real_per_cm": ["38i", "11i"]}, {"point": "intermediate 1", "what": "an intermediate with the bond broken and a new group on the centre", "molecules": "GeSi₂H₇F + GeH₃⁻ + HF + 3 H₂O", "free_energy_at_25_C_kJ_per_mol": {"ωB97M-V": 158.0, "PBE0-D3(BJ)": 160.5, "r²SCAN-D4": 154.9, "LC-ωPBE-D3(BJ)": 181.2, "ωB97M-V in C-PCM": 150.1}, "energy_without_thermal_terms_by_ωB97M-V_kJ_per_mol": 97.5, "centre": "Ge2", "centre's_charge": 0.45, "centre's_neighbours": [{"atoms": "Ge2–Ge4", "group": "GeH₃, which leaves", "length_ang": 3.593, "bond_order": 0.09, "charge": -0.3}, {"atoms": "Ge2–Si1", "group": "SiH₃", "length_ang": 2.391, "bond_order": 0.97, "charge": 0.45, "angle_from_the_leaving_atom": 91}, {"atoms": "Ge2–Si3", "group": "SiH₃", "length_ang": 2.392, "bond_order": 0.97, "charge": 0.44, "angle_from_the_leaving_atom": 80}, {"atoms": "Ge2–F5", "group": "F", "length_ang": 1.911, "bond_order": 0.45, "charge": -0.62, "hydrogen_bonds_accepted": 1, "angle_from_the_leaving_atom": 167}, {"atoms": "Ge2–H13", "group": "H", "length_ang": 1.536, "bond_order": 0.94, "charge": -0.07, "angle_from_the_leaving_atom": 73}]}, {"point": "held point 1", "what": "No lower saddle was found for this part, in which Ge2–O7 forms and H20 moves from F6 to Ge4. In its place this is the structure relaxed with Ge2–O7 held apart, from which DFT falls to the bonded side when it's let go.", "force_left_on_that_bond_eV_per_ang": 0.12, "free_energy_at_25_C_kJ_per_mol": {"ωB97M-V": 165.3, "PBE0-D3(BJ)": 174.5, "r²SCAN-D4": 164.0, "LC-ωPBE-D3(BJ)": 182.1, "ωB97M-V in C-PCM": 167.2}, "energy_without_thermal_terms_by_ωB97M-V_kJ_per_mol": 113.7, "centre": "Ge2", "centre's_charge": 0.52, "centre's_neighbours": [{"atoms": "Ge2–Ge4", "group": "GeH₃, which leaves", "length_ang": 4.501, "bond_order": 0, "charge": -0.15}, {"atoms": "Ge2–Si1", "group": "SiH₃", "length_ang": 2.401, "bond_order": 0.97, "charge": 0.44, "angle_from_the_leaving_atom": 65}, {"atoms": "Ge2–Si3", "group": "SiH₃", "length_ang": 2.404, "bond_order": 0.97, "charge": 0.44, "angle_from_the_leaving_atom": 64}, {"atoms": "Ge2–F5", "group": "F", "length_ang": 1.851, "bond_order": 0.54, "charge": -0.59, "hydrogen_bonds_accepted": 1, "angle_from_the_leaving_atom": 100}, {"atoms": "Ge2–O7", "group": "OH₂", "length_ang": 3.456, "bond_order": 0, "charge": -0.83, "hydrogen_bonds_accepted": 0, "angle_from_the_leaving_atom": 76}, {"atoms": "Ge2–H13", "group": "H", "length_ang": 1.546, "bond_order": 0.95, "charge": -0.07, "angle_from_the_leaving_atom": 159}], "other_imaginary_modes_counted_as_real_per_cm": ["206i"]}, {"point": "the products' complex", "molecules": "GeSi₂H₇F₂⁻ + GeH₄ + 3 H₂O", "free_energy_at_25_C_kJ_per_mol": {"ωB97M-V": 49.8, "PBE0-D3(BJ)": 73.3, "r²SCAN-D4": 56.9, "LC-ωPBE-D3(BJ)": 61.8, "ωB97M-V in C-PCM": 53.2}, "energy_without_thermal_terms_by_ωB97M-V_kJ_per_mol": -13.7, "centre": "Ge2", "centre's_charge": 0.56, "centre's_neighbours": [{"atoms": "Ge2–Ge4", "group": "GeH₄, which leaves", "length_ang": 4.621, "bond_order": 0, "charge": 0.39}, {"atoms": "Ge2–Si1", "group": "SiH₃", "length_ang": 2.39, "bond_order": 0.97, "charge": 0.41}, {"atoms": "Ge2–Si3", "group": "SiH₃", "length_ang": 2.386, "bond_order": 0.97, "charge": 0.42}, {"atoms": "Ge2–F5", "group": "F", "length_ang": 1.913, "bond_order": 0.45, "charge": -0.69, "hydrogen_bonds_accepted": 0}, {"atoms": "Ge2–F6", "group": "F", "length_ang": 2.226, "bond_order": 0.22, "charge": -0.66, "hydrogen_bonds_accepted": 2}, {"atoms": "Ge2–H13", "group": "H", "length_ang": 1.541, "bond_order": 0.94, "charge": -0.1}], "imaginary_modes_counted_as_real_per_cm": ["20i"]}], "barrier": {"at_25_C_kJ_per_mol": {"ωB97M-V": 171.3, "PBE0-D3(BJ)": 179.5, "r²SCAN-D4": 175.5, "LC-ωPBE-D3(BJ)": 193.1, "ωB97M-V in C-PCM": 167.7}, "range_over_the_methods_kJ_per_mol": 25.4, "that_range_as_percent_of_ωB97M-V's_barrier": 15, "by_ωB97M-V_it_runs": "from the separate reactants to saddle 1", "its_parts_by_ωB97M-V_kJ_per_mol": {"energy_in_a_vacuum": 102.9, "the_continuum": 15.3, "zero_point_energy": 0.1, "thermal_enthalpy": 0.9, "minus_T_times_entropy": 52.1}, "the_same_rise_by_the_structures'_B3LYP-D4_kJ_per_mol": 183.3}, "rates": [{"celsius": 25, "barrier_by_ωB97M-V_kJ_per_mol": 171.3, "log10_of_the_rate_per_second_with_1_mol_per_L_of_etchant": {"ωB97M-V": -17.2, "PBE0-D3(BJ)": -18.6, "r²SCAN-D4": -18.0, "LC-ωPBE-D3(BJ)": -21.0, "ωB97M-V in C-PCM": -16.6}, "log10_of_the_dilute_rate_constant_from_the_separate_reactants_by_ωB97M-V_L_per_mol_s": -17.2}, {"celsius": 80, "barrier_by_ωB97M-V_kJ_per_mol": 181.0, "log10_of_the_rate_per_second_with_1_mol_per_L_of_etchant": {"ωB97M-V": -13.9, "PBE0-D3(BJ)": -15.1, "r²SCAN-D4": -14.5, "LC-ωPBE-D3(BJ)": -17.1, "ωB97M-V in C-PCM": -13.4}}], "another_path": {"mechanism": "direct: no adduct of the new group was found to lie on the path", "points": ["the reactants' complex", {"point": "saddle 2", "what": "Between the two ends of its descents, Ge2–F5 forms, Ge2–Ge4 breaks, H20 moves from F6 to O7 and H21 moves from O7 to Ge4.", "unstable_mode_per_cm": "1032i", "that_mode_mostly_changes": ["O7–H21", "Ge4–H21"], "free_energy_at_25_C_kJ_per_mol": {"ωB97M-V": 177.4, "PBE0-D3(BJ)": 183.9, "r²SCAN-D4": 166.6, "LC-ωPBE-D3(BJ)": 192.9, "ωB97M-V in C-PCM": 177.5}, "energy_without_thermal_terms_by_ωB97M-V_kJ_per_mol": 122.0, "centre": "Ge2", "centre's_charge": 0.52, "centre's_neighbours": [{"atoms": "Ge2–Ge4", "group": "GeH₃, which leaves", "length_ang": 3.747, "bond_order": 0, "charge": -0.18}, {"atoms": "Ge2–Si1", "group": "SiH₃", "length_ang": 2.394, "bond_order": 0.97, "charge": 0.45, "angle_from_the_leaving_atom": 89}, {"atoms": "Ge2–Si3", "group": "SiH₃", "length_ang": 2.394, "bond_order": 0.97, "charge": 0.45, "angle_from_the_leaving_atom": 88}, {"atoms": "Ge2–F5", "group": "F", "length_ang": 1.857, "bond_order": 0.54, "charge": -0.59, "hydrogen_bonds_accepted": 1, "angle_from_the_leaving_atom": 159}, {"atoms": "Ge2–H13", "group": "H", "length_ang": 1.545, "bond_order": 0.94, "charge": -0.08, "angle_from_the_leaving_atom": 60}], "other_changing_bonds": [{"atoms": "Ge4–H21", "length_ang": 1.911, "bond_order": 0.49}, {"atoms": "F6–H20", "length_ang": 1.314, "bond_order": 0.26}, {"atoms": "O7–H20", "length_ang": 1.079, "bond_order": 0.57}, {"atoms": "O7–H21", "length_ang": 1.2, "bond_order": 0.43}]}, "the products' complex"], "barrier_at_25_C_kJ_per_mol": {"ωB97M-V": 177.4, "PBE0-D3(BJ)": 183.9, "r²SCAN-D4": 166.6, "LC-ωPBE-D3(BJ)": 192.9, "ωB97M-V in C-PCM": 177.5}}, "net_reaction": {"about": "That bond's reaction with the neutral reagent, between separate molecules in the continuum with no explicit water, each at 1 mol/L but for water, which is pure. Against eight measured equilibria, ωB97M-V's net reactions are 28 kJ/mol (109%) too favourable for the four in which HF replaces a borate's OH, and 6 (47%) off on average for the rest. Against the NBS tables (Wagman et al., J. Phys. Chem. Ref. Data 11, Suppl. 2, 1982), ωB97M-V in SMD hydrates a lone HF 14 kJ/mol (43%) too weakly, and a water 4 kJ/mol (16%) too strongly, which by itself makes the side with HF too high.", "smiles": "F + [SiH3][GeH]([SiH3])[GeH3] >> [F][GeH]([SiH3])[SiH3] + [GeH4]", "free_energy_at_25_C_kJ_per_mol": {"ωB97M-V": -11.8, "PBE0-D3(BJ)": 3.6, "r²SCAN-D4": -9.9, "LC-ωPBE-D3(BJ)": -5.0, "CCSD(T)": 0.7, "ωB97M-V in C-PCM": -10.7}, "energy_without_thermal_terms_by_ωB97M-V_kJ_per_mol": 0.2}, "starts_in_the_search": 9240, "doubts": ["Some of these results are doubtful; see the notes after them."], "series": ["GeH–GeH₃, with SiH₃ or GeH₃ on the centre, in which what changes is the number of GeH₃ groups on the centre", "GeH(SiH₃)₂–GeH₃ with each etchant"], "structures_ang": {"the separate cluster": ["Si 0.939 -1.906 0.818", "Ge -0.486 -0.023 0.448", "Si 0.721 2.012 0.784", "Ge -1.411 -0.095 -1.809", "H 0.193 -3.178 0.631", "H 1.500 -1.887 2.195", "H 2.068 -1.877 -0.148", "H -1.654 -0.079 1.461", "H 1.845 2.096 -0.185", "H -0.163 3.190 0.580", "H 1.283 2.078 2.159", "H -2.207 -1.397 -2.033", "H -0.274 -0.036 -2.849", "H -2.354 1.102 -2.052"], "the reactants' complex": ["Si -0.601 3.379 -0.641", "Ge -0.378 0.999 -0.643", "Si -2.481 -0.018 -1.148", "Ge 1.293 0.334 -2.294", "F -1.579 -2.139 1.554", "F -1.088 -0.678 3.239", "O 1.612 -0.252 3.337", "O 0.447 -2.704 -0.038", "O 2.619 -1.354 0.953", "H -1.600 3.825 0.366", "H 0.698 4.035 -0.333", "H -1.051 3.843 -1.980", "H 0.101 0.548 0.750", "H -3.443 0.136 -0.026", "H -3.060 0.648 -2.346", "H -2.322 -1.461 -1.457", "H 1.128 -1.153 -2.676", "H 2.718 0.531 -1.732", "H 1.155 1.178 -3.578", "H -1.334 -1.390 2.410", "H 0.642 -0.396 3.291", "H 1.960 -0.622 2.495", "H 0.241 -2.352 -0.917", "H -0.335 -2.473 0.525", "H 2.817 -0.640 0.327", "H 1.840 -1.823 0.561"], "saddle 1": ["Si -0.584 -1.451 -1.814", "Ge 1.069 0.067 -0.968", "Si 0.407 2.168 -0.005", "Ge 0.888 -2.767 1.547", "F 1.841 0.609 -2.575", "F -0.671 0.987 3.984", "O -0.884 0.054 1.758", "O -3.514 -0.192 1.018", "O 2.644 3.105 -3.406", "H -1.742 -1.567 -0.901", "H 0.013 -2.786 -2.058", "H -1.051 -0.890 -3.111", "H 2.301 -0.575 -0.306", "H 1.038 3.224 -0.844", "H -1.061 2.348 -0.064", "H 0.911 2.316 1.380", "H 2.282 -2.603 2.313", "H 0.422 -4.058 2.372", "H 1.498 -3.589 0.323", "H -0.767 0.586 3.059", "H -1.825 -0.071 1.476", "H -0.432 -0.836 1.669", "H -3.875 0.680 0.792", "H -3.564 -0.696 0.190", "H 2.302 3.715 -2.735", "H 2.355 2.223 -3.094"], "intermediate 1": ["Si 0.362 -0.584 -3.593", "Ge -0.232 0.005 -1.354", "Si 0.679 1.993 -0.385", "Ge 2.906 -1.250 -0.137", "F -2.039 0.571 -1.609", "F -1.904 0.958 4.708", "O 0.677 -1.372 2.475", "O -1.099 0.695 2.443", "O -3.237 0.393 0.790", "H 1.532 0.228 -4.009", "H 0.716 -2.024 -3.659", "H -0.766 -0.321 -4.526", "H -0.553 -1.162 -0.407", "H 1.549 2.638 -1.402", "H -0.411 2.933 -0.022", "H 1.491 1.679 0.814", "H 3.417 -2.275 -1.258", "H 3.942 -0.100 -0.551", "H 1.762 -0.644 -1.144", "H -1.568 0.836 3.755", "H 0.238 -2.230 2.366", "H 1.387 -1.374 1.785", "H -0.477 -0.074 2.376", "H -1.853 0.523 1.821", "H -2.881 0.447 -0.127", "H -3.638 -0.488 0.850"], "held point 1": ["Si 0.897 -0.364 -1.841", "Ge -1.033 0.973 -1.342", "Si -1.477 2.087 0.742", "Ge 1.254 -0.511 2.239", "F -2.390 -0.284 -1.407", "F 2.758 1.667 0.776", "O 1.429 3.356 -0.891", "O -1.778 -2.340 0.340", "O -0.276 -4.100 -1.181", "H 1.219 -1.292 -0.736", "H 2.049 0.526 -2.121", "H 0.566 -1.140 -3.064", "H -1.415 1.857 -2.551", "H -0.255 2.280 1.550", "H -2.465 1.274 1.492", "H -2.076 3.410 0.428", "H -0.278 -0.642 1.862", "H 1.097 -0.437 3.811", "H 1.670 -2.027 2.095", "H 2.209 0.847 1.322", "H 1.115 4.088 -0.340", "H 1.883 2.750 -0.264", "H -1.184 -1.855 0.944", "H -2.098 -1.652 -0.277", "H -0.609 -4.982 -0.963", "H -0.811 -3.486 -0.623"], "the products' complex": ["Si -0.411 1.501 -1.283", "Ge -0.066 -0.790 -1.869", "Si 1.444 -2.242 -0.727", "Ge 3.347 1.184 0.541", "F 0.996 -0.490 -3.432", "F -1.312 -1.190 -0.068", "O -0.522 -0.298 2.274", "O -2.837 1.323 2.246", "O -3.738 -0.218 0.049", "H 0.357 2.402 -2.182", "H -1.854 1.837 -1.407", "H 0.011 1.761 0.115", "H -1.215 -1.470 -2.639", "H 2.724 -2.390 -1.469", "H 1.747 -1.723 0.629", "H 0.829 -3.589 -0.586", "H 2.712 0.772 -0.798", "H 4.584 0.308 0.807", "H 3.765 2.663 0.473", "H -0.766 -0.659 1.382", "H 2.328 0.989 1.676", "H 0.297 0.197 2.122", "H -3.260 0.851 1.495", "H -1.987 0.842 2.353", "H -4.331 -0.931 0.327", "H -2.842 -0.641 -0.029"], "saddle 2": ["Si -0.629 1.968 -0.667", "Ge 0.546 -0.002 -1.354", "Si 0.424 -2.126 -0.255", "Ge 3.333 0.919 0.975", "F -0.333 -0.389 -2.943", "F -1.157 -0.160 1.429", "O 0.785 0.448 2.688", "O -3.059 -0.946 -2.510", "O -3.382 -0.808 0.253", "H -2.087 1.718 -0.618", "H -0.128 2.490 0.623", "H -0.372 2.994 -1.716", "H 1.957 0.307 -1.904", "H 1.207 -3.076 -1.094", "H 1.031 -2.090 1.093", "H -0.975 -2.605 -0.205", "H 3.431 2.089 -0.078", "H 4.007 -0.237 0.140", "H 4.553 1.309 1.901", "H -0.094 0.187 2.119", "H 1.722 0.616 1.957", "H 0.618 1.315 3.095", "H -2.119 -0.764 -2.693", "H -3.139 -0.897 -1.529", "H -3.610 -1.688 0.586", "H -2.531 -0.573 0.712"]}, "notes_on_the_results": {"doubts": ["For held point 1: a further imaginary mode of 206i cm⁻¹ remained, though it was pushed along that mode and relaxed again."]}, "run_times": ["search by a learned potential (OrbMol-v2) plus a model of solvation (26 atoms): 788 s on 32 vCPUs (Intel Xeon).", "convergence of saddles, with the descents to their ends, by B3LYP-D4 in C-PCM water, in PySCF, 7 runs (26 atoms): 600 to 2,897 s each on 8 vCPUs (AMD EPYC).", "relaxation of the lowest candidates by B3LYP-D4 in C-PCM water, in PySCF, 3 runs (26 atoms): 473 to 609 s each on 8 vCPUs (AMD EPYC).", "vibrations by B3LYP-D4 in C-PCM water, in PySCF, 8 runs (14 to 26 atoms): 140 to 1,354 s each on 16 vCPUs (AMD EPYC, Intel Xeon).", "def2-TZVPD single points in PySCF, in four functionals in SMD water, and in ωB97M-V also in C-PCM and a vacuum, 14 runs (2 to 26 atoms): 11 to 1,236 s each on 4 vCPUs (AMD EPYC, Intel Xeon).", "search by a learned potential (OrbMol-v2) plus a model of solvation, 3 runs (11 to 14 atoms): 16 to 333 s each on 16 vCPUs (AMD EPYC).", "relaxation of the lowest candidates by B3LYP-D4 in C-PCM water, in PySCF, 5 runs (2 to 14 atoms): 12 to 105 s each on 4 vCPUs (AMD EPYC).", "vibrations by B3LYP-D4 in C-PCM water, in PySCF, 4 runs (2 to 12 atoms): 7 to 193 s each on 4 vCPUs (AMD EPYC).", "search by a learned potential (OrbMol-v2) plus a model of solvation, 2 runs (2 to 5 atoms): 11 to 15 s each on 4 vCPUs (AMD EPYC)."]}